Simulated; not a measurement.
{"formula": "ZnSnP2", "space_group": "I-42d", "property": "relaxed structure and ground state", "method": {"name": "optB86b-vdW", "program": "VASP 6.6.1", "in_general": "The crystal is relaxed with density functional theory in VASP, a plane-wave PAW code, using optB86b-vdW, a nonlocal van der Waals functional, with spin. DFT starts from a learned potential's guess (PET-MAD or PET-OMat) where that lies near the starting structure, and from the starting structure too where the guess goes far. A few collinear magnetic orders are tried wherever a moment survives, and the relaxation keeps the starting symmetry unless such an order lowers it. All this is at 0 K, for perfectly ordered crystals, without zero-point energy, spin–orbit coupling or a Hubbard U. VASP gives the energies, forces and stresses, and our own optimiser moves the atoms and the cell, with the stress corrected for the finite cutoff."}, "values": {"volume_Å3_per_atom": 22.78, "density_g_per_cm3": 4.48, "formation_energy_eV_per_atom": -0.193, "band_gap_eV": 0.72, "least_direct_gap_eV": 0.72, "magnetic_order": "none"}, "structure": {"cell": {"a": 5.663, "c": 11.364}, "sites": [["Zn", "4a", 0, 0, 0], ["Sn", "4b", 0, 0, 0.5], ["P", "8d", 0.2265, 0.25, 0.125]], "relaxed_in": "optB86b-vdW", "starting_structure": "a calculated one from the Materials Project", "before_relaxation": {"space_group": "I-42d", "cell": {"a": 5.648, "c": 11.324}, "sites": [["Zn", "4a", 0, 0, 0], ["Sn", "4b", 0, 0, 0.5], ["P", "8d", 0.2286, 0.25, 0.125]]}}, "notes_on_the_results": {"notes": ["Relaxed ZnSnP₂: space group I-42d, 8 atoms in the primitive cell, 22.78 Å³ per atom, 4.48 g/cm³", "Neighbours: Zn has 4 P at 2.38 Å [ZnP₄ tetrahedron]. Sn has 4 P at 2.53 Å [SnP₄ tetrahedron]. P has 2 Zn at 2.38 Å and 2 Sn at 2.53 Å.", "Formation energy: −0.193 eV per atom, from hcp Zn (space group P6_3/mmc), white Sn (space group I4_1/amd; optB86b-vdW puts this form 23 meV per atom lower than grey Sn) and black P (space group Cmce; measured enthalpies start from red P or else from white P, which lies higher).", "Magnetism: no moments survive from a start with parallel spins.", "Band gap (optB86b-vdW): 0.72 eV, direct, at Γ."]}, "run_times": {"this_calculation": ["VASP, optB86b-vdW single point, 3 runs (8 atoms): from 44 s (147 k-points) to 55 s (32 k-points, spin-polarised, light settings) on 16 vCPUs (AMD EPYC), summing to 2.4 min.", "The learned potential PET-OMat, finite-difference Hessian to precondition DFT's relaxation (8 atoms): 12 s on 4 vCPUs (AMD EPYC).", "VASP, optB86b-vdW relaxation (8 atoms, 75 k-points, 3 steps): 72 s on 16 vCPUs (AMD EPYC).", "VASP, optB86b-vdW single point with band energies (8 atoms, 147 k-points, bands at 73 k-points): 1.7 min on 16 vCPUs (Intel Xeon).", "Together these used 87 vCPU-minutes."]}}